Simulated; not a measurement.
{"material": "BaTiO₃/Ba₀.₅Sr₀.₅TiO₃ on SrTiO₃(001)", "family": "junctions of perovskite oxides", "design": {"substrate": "SrTiO3", "face": "001", "first": "BaTiO3", "second": "Ba0.5Sr0.5TiO3"}, "junction": "BaTiO₃/Ba₀.₅Sr₀.₅TiO₃ on SrTiO₃(001)", "structure": "perovskite", "substrate": "SrTiO₃", "face": "(001)", "method": {"program": "dft", "version": "0.2.0 for most permittivities and relaxations of superlattices", "settings": "PAW at 520 eV. Each layer is relaxed in r²SCAN as a strained bulk crystal. Its band edges are those of a dielectric-dependent hybrid, which is PBE0 with its share of exact exchange set once to the inverse of the layer's electronic permittivity in r²SCAN. r²SCAN adds the shifts from a finer k-mesh and from spin–orbit coupling. The potentials at the atoms of an r²SCAN superlattice line up the two layers, whose middles are held while the interfaces relax, and the barriers are the mean of its two interfaces'."}, "check_against_measurements": {"summary": "The barrier for holes was compared with five measured junctions (Schafranek et al., 2011; Treske et al., 2015; Baniecki et al., 2017; Kim et al., 2019; Hoffmann et al., 2026), which are too few for a verdict. Two of the five are photoemission values that their authors think 0.3 and 0.4 eV too small, and two more junctions were left out since laboratories disagree. Its mean error was 0.58 eV in a value, more than the measured values' mean size of 0.34 eV, and 0.43 eV in a change between two junctions, which beats predicting no change (0.73 eV) only through one of the five. Two barriers calculated as 1.1 eV were measured as 0.16 and 0.30 eV, and one calculated as −0.54 eV as 0.15 eV. HSE06, which hadn't been chosen beforehand, did better on the same five, with 0.37 eV in a value and 0.16 eV in a change. The barrier for electrons did worse than predicting no change, with a mean error of 1.2 eV on six junctions, whose values were derived from valence offsets and gaps, or from tunnelling fits that their authors call underestimates (Kim et al., 2017 and 2019; Cho et al., 2021). Alloys and the gaps are unchecked.", "properties": {"barrier for holes": {"bar": "missed, with too few cases, an error in a change of 0.43 eV, against a bar of 0.35 and 0.73 for predicting no change, and an error in a value of 0.58 eV, against a bar of 0.17", "least_change_taken_as_resolved": "0.75 eV"}}, "failed": {"barrier for electrons": "an error in a change of 0.83 eV, against a bar of 0.13 and 0.27 for predicting no change"}}, "warnings": "An alloy is one small ordered cell, the interfaces are undoped, and the atoms don't vibrate. Whether a layer could be grown, or would relax its strain, separate or take another structure, is untested. Each bulk layer keeps a centre of inversion, so a ferroelectric is calculated unpolarised. The superlattice's free planes can polarise. In five junctions with a titanate, barring their moves in the plane changed the r²SCAN line-up by up to 0.05 eV. Relaxed in the DFT code's r²SCAN, eleven alloys' lattice constants lay from 0.1% below to 0.8% above the interpolated ones, so an alloy's strains can be out by that much. Two B cations in equal amounts are in rock-salt order, whose gap may be far from a random alloy's. The layers share an AO plane at one interface and a BO₂ plane at the other, and the barriers are the mean of the two. Those planes leave no charge even where the cations' valences differ, so any electron gas is left out.", "definitions": "The barrier for electrons is the second layer's conduction edge less the first's, and that for holes is the first's valence edge less the second's. Of the four methods, the last is the result, and the only one that the check against measurements speaks of. The substrate only sets the lattice in the plane. Strain is positive under tension, against a lattice that in an alloy is interpolated linearly between calculated ones.", "barriers_from_the_first_layer_into_the_second_eV": {"r²SCAN": {"electrons": 0.051, "holes": 0.001}, "HSE06": {"electrons": 0.072, "holes": -0.014}, "dielectric-dependent hybrid": {"electrons": 0.08, "holes": 0.018}, "that hybrid with spin–orbit coupling": {"electrons": 0.08, "holes": 0.017}}, "calculated_alignment": "between straddling and staggered, as one barrier is under 0.1 eV", "layers": [{"material": "BaTiO₃", "is_an_ordered_model_of_an_alloy": false, "strains_along_the_cell_vectors_in_the_plane_percent": [-2.21, -2.21], "principal_strains_in_the_plane_percent": [-2.21, -2.21], "strain_along_the_growth_percent": 1.7, "mean_bonds_A": {"Ti–O": 1.979}, "mean_B_O_B_angles_degrees": {"in the plane": 180.0, "across the plane": 180.0}, "electronic_permittivity_r2scan": 6.0, "share_of_exact_exchange": 0.167, "orbitals_of_the_edges_r2scan": {"valence": {"O 2p": 1.0}, "conduction": {"Ti 3d": 1.0}}, "gap_eV": {"r²SCAN": 2.156, "HSE06": 3.223, "dielectric-dependent hybrid": 3.214, "that hybrid with spin–orbit coupling": 3.203}, "structure_before_relaxing_A": {"symbols": ["O", "O", "O", "O", "O", "O", "O", "O", "O", "O", "O", "O", "Ti", "Ti", "Ti", "Ti", "Ba", "Ba", "Ba", "Ba"], "cell": [[5.524, 0.0, 0.0], [0.0, 5.524, 0.0], [0.0, 0.0, 8.095968]], "positions": [[1.2429, 1.5191, -0.202422], [4.0049, 1.2429, 0.202422], [1.5191, 4.2811, -0.202422], [4.2811, 4.0049, 0.202422], [0.276169, 0.0, 2.023992], [2.485831, 2.762, 2.023992], [1.2429, 1.5191, 4.250406], [4.0049, 1.2429, 3.845562], [1.5191, 4.2811, 4.250406], [4.2811, 4.0049, 3.845562], [-0.276169, 0.0, 6.071976], [3.038169, 2.762, 6.071976], [0.0, 0.0, 0.0], [2.762, 2.762, 0.0], [0.0, 0.0, 4.047984], [2.762, 2.762, 4.047984], [2.762, 0.0, 2.023992], [0.0, 2.762, 2.023992], [2.762, 0.0, 6.071976], [0.0, 2.762, 6.071976]]}, "structure_after_relaxing_A": {"symbols": ["O", "O", "O", "O", "O", "O", "O", "O", "O", "O", "O", "O", "Ti", "Ti", "Ti", "Ti", "Ba", "Ba", "Ba", "Ba"], "cell": [[5.524, 0.0, 0.0], [0.0, 5.524, 0.0], [0.0, 0.0, 8.123792]], "positions": [[1.380992, 1.381013, 8.123798], [4.142992, 1.380987, -5e-06], [1.381008, 4.143013, 8.123798], [4.143008, 4.142987, -5e-06], [5e-06, 1.4e-05, 2.030948], [2.761995, 2.762014, 2.030948], [1.380992, 1.381013, 4.061891], [4.142992, 1.380987, 4.061901], [1.381008, 4.143013, 4.061891], [4.143008, 4.142987, 4.061901], [5.523995, -1.4e-05, 6.092844], [2.762005, 2.761986, 6.092844], [0.0, 0.0, 0.0], [2.762, 2.762, 0.0], [0.0, 0.0, 4.061896], [2.762, 2.762, 4.061896], [2.76201, 2.3e-05, 2.030948], [-1e-05, 2.762023, 2.030948], [2.76199, -2.3e-05, 6.092844], [1e-05, 2.761977, 6.092844]]}}, {"material": "Ba₀.₅Sr₀.₅TiO₃", "is_an_ordered_model_of_an_alloy": true, "strains_along_the_cell_vectors_in_the_plane_percent": [-1.11, -1.11], "principal_strains_in_the_plane_percent": [-1.11, -1.11], "strain_along_the_growth_percent": 0.75, "mean_bonds_A": {"Ti–O": 1.965}, "mean_B_O_B_angles_degrees": {"in the plane": 178.3, "across the plane": 180.0}, "electronic_permittivity_r2scan": 5.83, "share_of_exact_exchange": 0.172, "orbitals_of_the_edges_r2scan": {"valence": {"O 2p": 0.999}, "conduction": {"Ti 3d": 1.0}}, "gap_eV": {"r²SCAN": 2.208, "HSE06": 3.28, "dielectric-dependent hybrid": 3.312, "that hybrid with spin–orbit coupling": 3.3}, "structure_before_relaxing_A": {"symbols": ["O", "O", "O", "O", "O", "O", "O", "O", "O", "O", "O", "O", "Ti", "Ti", "Ti", "Ti", "Ba", "Sr", "Ba", "Sr"], "cell": [[5.524, 0.0, 0.0], [0.0, 5.524, 0.0], [0.0, 0.0, 7.953082]], "positions": [[1.2429, 1.5191, -0.198822], [4.0049, 1.2429, 0.198822], [1.5191, 4.2811, -0.198822], [4.2811, 4.0049, 0.198822], [0.276207, 0.0, 1.98827], [2.485793, 2.762, 1.98827], [1.2429, 1.5191, 4.175363], [4.0049, 1.2429, 3.777719], [1.5191, 4.2811, 4.175363], [4.2811, 4.0049, 3.777719], [-0.276207, 0.0, 5.964811], [3.038207, 2.762, 5.964811], [0.0, 0.0, 0.0], [2.762, 2.762, 0.0], [0.0, 0.0, 3.976541], [2.762, 2.762, 3.976541], [2.762, 0.0, 1.98827], [0.0, 2.762, 1.98827], [2.762, 0.0, 5.964811], [0.0, 2.762, 5.964811]]}, "structure_after_relaxing_A": {"symbols": ["O", "O", "O", "O", "O", "O", "O", "O", "O", "O", "O", "O", "Ti", "Ti", "Ti", "Ti", "Ba", "Sr", "Ba", "Sr"], "cell": [[5.524, 0.0, 0.0], [0.0, 5.524, 0.0], [0.0, 0.0, 7.959382]], "positions": [[1.359975, 1.402015, 7.959351], [4.16397, 1.401981, 8.1e-05], [1.36003, 4.122019, 7.959301], [4.164025, 4.121985, 3.1e-05], [-1e-05, -0.000132, 1.989845], [2.761975, 2.762056, 1.989845], [1.359975, 1.402015, 3.979722], [4.16397, 1.401981, 3.97961], [1.36003, 4.122019, 3.979772], [4.164025, 4.121985, 3.97966], [5.52401, 0.000132, 5.969536], [2.762025, 2.761944, 5.969536], [0.0, -0.0, 0.0], [2.762, 2.762, 0.0], [0.0, -0.0, 3.979691], [2.762, 2.762, 3.979691], [2.761997, -3e-05, 1.989845], [3.3e-05, 2.76202, 1.989845], [2.762003, 3e-05, 5.969536], [-3.3e-05, 2.76198, 5.969536]]}}], "superlattice": {"thicknesses_A": {"Ba₀.₅Sr₀.₅TiO₃": 21.9, "BaTiO₃": 26.4}, "atoms_held": [1, 3, 6, 8, 11, 14, 17, 20, 23, 26, 29, 31, 34, 36, 39, 42, 45, 48, 51, 53, 56, 59, 63, 66, 70, 73, 76, 79, 82, 85, 89, 92, 95, 98, 102, 105, 108, 111, 115, 118], "structure_before_relaxing_A": {"symbols": ["O", "O", "O", "O", "O", "O", "O", "O", "O", "O", "O", "O", "O", "O", "O", "O", "O", "O", "O", "O", "O", "O", "O", "O", "O", "O", "O", "O", "O", "O", "O", "O", "O", "Ti", "Ti", "Ti", "Ti", "Ti", "Ti", "Ti", "Ti", "Ti", "Ti", "Ti", "Ba", "Ba", "Ba", "Sr", "Sr", "Sr", "Ba", "Ba", "Sr", "Sr", "Sr", "O", "O", "O", "O", "O", "O", "O", "O", "O", "O", "O", "O", "O", "O", "O", "O", "O", "O", "O", "O", "O", "O", "O", "O", "O", "O", "O", "O", "O", "O", "O", "O", "O", "O", "O", "O", "O", "O", "O", "Ti", "Ti", "Ti", "Ti", "Ti", "Ti", "Ti", "Ti", "Ti", "Ti", "Ti", "Ti", "Ti", "Ba", "Ba", "Ba", "Ba", "Ba", "Ba", "Ba", "Ba", "Ba", "Ba", "Ba", "Ba", "Ba"], "cell": [[5.524, 0.0, 0.0], [0.0, 5.524, 0.0], [0.0, 0.0, 48.290624]], "positions": [[1.359975, 1.402015, 48.290594], [1.359975, 1.402015, 7.959351], [1.359975, 1.402015, 15.918733], [4.16397, 1.401981, 7.959463], [4.16397, 1.401981, 15.918845], [1.36003, 4.122019, 48.290544], [1.36003, 4.122019, 7.959301], [1.36003, 4.122019, 15.918683], [4.164025, 4.121985, 7.959413], [4.164025, 4.121985, 15.918795], [5.52399, 5.523868, 1.989845], [5.52399, 5.523868, 9.949227], [5.52399, 5.523868, 17.908609], [2.761975, 2.762056, 1.989845], [2.761975, 2.762056, 9.949227], [2.761975, 2.762056, 17.908609], [1.359975, 1.402015, 3.979722], [1.359975, 1.402015, 11.939104], [1.359975, 1.402015, 19.898486], [4.16397, 1.401981, 3.97961], [4.16397, 1.401981, 11.938992], [4.16397, 1.401981, 19.898374], [1.36003, 4.122019, 3.979772], [1.36003, 4.122019, 11.939154], [1.36003, 4.122019, 19.898536], [4.164025, 4.121985, 3.97966], [4.164025, 4.121985, 11.939042], [4.164025, 4.121985, 19.898424], [1e-05, 0.000132, 5.969536], [1e-05, 0.000132, 13.928918], [2.762025, 2.761944, 5.969536], [2.762025, 2.761944, 13.928918], [2.762025, 2.761944, 21.8883], [0.0, 0.0, 0.0], [0.0, 0.0, 7.959382], [0.0, 0.0, 15.918764], [2.762, 2.762, 7.959382], [2.762, 2.762, 15.918764], [0.0, 0.0, 3.979691], [0.0, 0.0, 11.939073], [0.0, 0.0, 19.898455], [2.762, 2.762, 3.979691], [2.762, 2.762, 11.939073], [2.762, 2.762, 19.898455], [2.761997, 5.52397, 1.989845], [2.761997, 5.52397, 9.949227], [2.761997, 5.52397, 17.908609], [3.3e-05, 2.76202, 1.989845], [3.3e-05, 2.76202, 9.949227], [3.3e-05, 2.76202, 17.908609], [2.762003, 3e-05, 5.969536], [2.762003, 3e-05, 13.928918], [5.523967, 2.76198, 5.969536], [5.523967, 2.76198, 13.928918], [5.523967, 2.76198, 21.8883], [1.380992, 1.381013, 23.919254], [1.380992, 1.381013, 32.043046], [1.380992, 1.381013, 40.166838], [4.142992, 1.380987, 23.919243], [4.142992, 1.380987, 32.043035], [4.142992, 1.380987, 40.166827], [4.142992, 1.380987, 48.290619], [1.381008, 4.143013, 23.919254], [1.381008, 4.143013, 32.043046], [1.381008, 4.143013, 40.166838], [4.143008, 4.142987, 23.919243], [4.143008, 4.142987, 32.043035], [4.143008, 4.142987, 40.166827], [4.143008, 4.142987, 48.290619], [5e-06, 1.4e-05, 25.950196], [5e-06, 1.4e-05, 34.073988], [5e-06, 1.4e-05, 42.19778], [2.761995, 2.762014, 25.950196], [2.761995, 2.762014, 34.073988], [2.761995, 2.762014, 42.19778], [1.380992, 1.381013, 27.981139], [1.380992, 1.381013, 36.104931], [1.380992, 1.381013, 44.228723], [4.142992, 1.380987, 27.981149], [4.142992, 1.380987, 36.104941], [4.142992, 1.380987, 44.228733], [1.381008, 4.143013, 27.981139], [1.381008, 4.143013, 36.104931], [1.381008, 4.143013, 44.228723], [4.143008, 4.142987, 27.981149], [4.143008, 4.142987, 36.104941], [4.143008, 4.142987, 44.228733], [5.523995, 5.523986, 21.8883], [5.523995, 5.523986, 30.012092], [5.523995, 5.523986, 38.135884], [5.523995, 5.523986, 46.259676], [2.762005, 2.761986, 30.012092], [2.762005, 2.761986, 38.135884], [2.762005, 2.761986, 46.259676], [0.0, 0.0, 23.919248], [0.0, 0.0, 32.04304], [0.0, 0.0, 40.166832], [2.762, 2.762, 23.919248], [2.762, 2.762, 32.04304], [2.762, 2.762, 40.166832], [2.762, 2.762, -0.0], [0.0, 0.0, 27.981144], [0.0, 0.0, 36.104936], [0.0, 0.0, 44.228728], [2.762, 2.762, 27.981144], [2.762, 2.762, 36.104936], [2.762, 2.762, 44.228728], [2.76201, 2.3e-05, 25.950196], [2.76201, 2.3e-05, 34.073988], [2.76201, 2.3e-05, 42.19778], [5.52399, 2.762023, 25.950196], [5.52399, 2.762023, 34.073988], [5.52399, 2.762023, 42.19778], [2.76199, 5.523977, 21.8883], [2.76199, 5.523977, 30.012092], [2.76199, 5.523977, 38.135884], [2.76199, 5.523977, 46.259676], [1e-05, 2.761977, 30.012092], [1e-05, 2.761977, 38.135884], [1e-05, 2.761977, 46.259676]]}, "structure_after_relaxing_A": {"symbols": ["O", "O", "O", "O", "O", "O", "O", "O", "O", "O", "O", "O", "O", "O", "O", "O", "O", "O", "O", "O", "O", "O", "O", "O", "O", "O", "O", "O", "O", "O", "O", "O", "O", "Ti", "Ti", "Ti", "Ti", "Ti", "Ti", "Ti", "Ti", "Ti", "Ti", "Ti", "Ba", "Ba", "Ba", "Sr", "Sr", "Sr", "Ba", "Ba", "Sr", "Sr", "Sr", "O", "O", "O", "O", "O", "O", "O", "O", "O", "O", "O", "O", "O", "O", "O", "O", "O", "O", "O", "O", "O", "O", "O", "O", "O", "O", "O", "O", "O", "O", "O", "O", "O", "O", "O", "O", "O", "O", "O", "Ti", "Ti", "Ti", "Ti", "Ti", "Ti", "Ti", "Ti", "Ti", "Ti", "Ti", "Ti", "Ti", "Ba", "Ba", "Ba", "Ba", "Ba", "Ba", "Ba", "Ba", "Ba", "Ba", "Ba", "Ba", "Ba"], "cell": [[5.524, 0.0, 0.0], [0.0, 5.524, 0.0], [0.0, 0.0, 48.290624]], "positions": [[1.369056, 1.39155, 48.30393], [1.359975, 1.402015, 7.959351], [1.360336, 1.401655, 15.923559], [4.16397, 1.401981, 7.959463], [4.163695, 1.401706, 15.923603], [1.369111, 4.132484, 48.30388], [1.36003, 4.122019, 7.959301], [1.360391, 4.122379, 15.923509], [4.164025, 4.121985, 7.959413], [4.16375, 4.12226, 15.923553], [5.523603, 5.523868, 1.987939], [5.52399, 5.523868, 9.949227], [5.523849, 5.523868, 17.917729], [2.761406, 2.762056, 1.98794], [2.761975, 2.762056, 9.949227], [2.761807, 2.762056, 17.917739], [1.359215, 1.40254, 3.979748], [1.359975, 1.402015, 11.939104], [1.359724, 1.402252, 19.911256], [4.164309, 1.402553, 3.97959], [4.16397, 1.401981, 11.938992], [4.164278, 1.402296, 19.91122], [1.35927, 4.121494, 3.979798], [1.36003, 4.122019, 11.939154], [1.359779, 4.121782, 19.911306], [4.164364, 4.121413, 3.97964], [4.164025, 4.121985, 11.939042], [4.164333, 4.12167, 19.91127], [-0.000346, 0.000132, 5.968632], [1e-05, 0.000132, 13.928918], [2.761848, 2.761944, 5.968629], [2.762025, 2.761944, 13.928918], [2.762079, 2.761944, 21.907179], [0.001023, 0.0, 0.002605], [0.0, 0.0, 7.959382], [1.4e-05, 0.0, 15.924793], [2.762, 2.762, 7.959382], [2.761999, 2.762, 15.924792], [-0.000127, 0.0, 3.980232], [0.0, 0.0, 11.939073], [2.3e-05, 0.0, 19.912774], [2.76187, 2.762, 3.980241], [2.762, 2.762, 11.939073], [2.762036, 2.762, 19.91278], [2.761922, 5.52397, 1.989891], [2.761997, 5.52397, 9.949227], [2.761919, 5.52397, 17.918409], [0.00011, 2.76202, 1.993899], [3.3e-05, 2.76202, 9.949227], [-0.000129, 2.76202, 17.918114], [2.761811, 3e-05, 5.969454], [2.762003, 3e-05, 13.928918], [5.523924, 2.76198, 5.969869], [5.523967, 2.76198, 13.928918], [5.52397, 2.76198, 21.903763], [1.370574, 1.391513, 23.887209], [1.380992, 1.381013, 32.043046], [1.380726, 1.381034, 40.166614], [4.153537, 1.391453, 23.887151], [4.142992, 1.380987, 32.043035], [4.142777, 1.381018, 40.166627], [4.152239, 1.391614, 48.303784], [1.37059, 4.132513, 23.887209], [1.381008, 4.143013, 32.043046], [1.380742, 4.142992, 40.166614], [4.153553, 4.132521, 23.887151], [4.143008, 4.142987, 32.043035], [4.142793, 4.142956, 40.166627], [4.152255, 4.13236, 48.303784], [0.000173, 1.4e-05, 25.937395], [5e-06, 1.4e-05, 34.073988], [-0.000448, 1.4e-05, 42.196751], [2.762215, 2.762014, 25.937388], [2.761995, 2.762014, 34.073988], [2.761507, 2.762014, 42.196753], [1.381581, 1.380552, 27.970676], [1.380992, 1.381013, 36.104931], [1.380992, 1.380493, 44.229105], [4.142597, 1.380467, 27.970688], [4.142992, 1.380987, 36.104941], [4.141952, 1.380467, 44.229026], [1.381597, 4.143474, 27.970676], [1.381008, 4.143013, 36.104931], [1.381008, 4.143533, 44.229105], [4.142613, 4.143507, 27.970688], [4.143008, 4.142987, 36.104941], [4.141968, 4.143507, 44.229026], [5.524061, 5.523986, 21.90719], [5.524098, 5.523986, 30.005908], [5.523995, 5.523986, 38.135884], [5.523295, 5.523986, 46.256474], [2.762094, 2.761986, 30.00591], [2.762005, 2.761986, 38.135884], [2.761332, 2.761986, 46.25648], [9.4e-05, 0.0, 23.899293], [0.0, 0.0, 32.04304], [-0.000251, 0.0, 40.167786], [2.762131, 2.762, 23.899305], [2.762, 2.762, 32.04304], [2.761759, 2.762, 40.167784], [2.763027, 2.762, 0.002612], [8.1e-05, 0.0, 27.972017], [0.0, 0.0, 36.104936], [-0.00048, 0.0, 44.229689], [2.762086, 2.762, 27.972022], [2.762, 2.762, 36.104936], [2.761514, 2.762, 44.229689], [2.76211, 2.3e-05, 25.937379], [2.76201, 2.3e-05, 34.073988], [2.761552, 2.3e-05, 42.196975], [5.524159, 2.762023, 25.934106], [5.52399, 2.762023, 34.073988], [5.523527, 2.762023, 42.197511], [2.762012, 5.523977, 21.90621], [2.762081, 5.523977, 30.007083], [2.76199, 5.523977, 38.135884], [2.761639, 5.523977, 46.258183], [8.5e-05, 2.761977, 30.006593], [1e-05, 2.761977, 38.135884], [-0.000334, 2.761977, 46.261183]]}}, "run_times": ["r²SCAN relaxation of a strained layer in the DFT code, 4 runs (20 atoms): 21 to 63 s each on 16 vCPUs (AMD EPYC, Intel Xeon).", "r²SCAN bands and permittivity of a strained layer in the DFT code, 2 runs (20 atoms): 29 to 145 s each on 16 vCPUs (AMD EPYC, Intel Xeon).", "r²SCAN, HSE06, dielectric-dependent hybrid and spin–orbit levels of a strained layer in the DFT code, 2 runs (20 atoms): 61 to 88 s each on 16 vCPUs (AMD EPYC).", "r²SCAN relaxation of the superlattice (120 atoms): 330 s on 16 vCPUs (Intel Xeon)."]}